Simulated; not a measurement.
{"formula": "V2O5", "space_group": "Pnma", "property": "Bader charges", "method": {"name": "r²SCAN+rVV10, with Bader's analysis of the density", "program": "our DFT code", "known_error": "In our tests on over 100 crystals, our DFT code's and VASP's mean charges of an element differed by 0.01 e in the median, and by about 0.3 e at most, in perchlorates, where our DFT code's match a calculation with all the electrons."}, "notes": ["Sites are numbered by element in the order of the structure's list, and are given only where an element's atoms differ by 0.05 e or more.", "A Bader charge is not an oxidation state: in a salt it's usually smaller, and in an alloy it also counts how the atoms share the space.", "Our own script averages the atoms' charges, and gives any maximum of the density on a bond between two like atoms of a non-metal or metalloid to those atoms.", "The remaining notes are on the crystal's structure and ground state.", "A crystal with this formula and space group has been made, but this one began from another, predicted structure, and needn't have the same arrangement of atoms.", "In our tests on thirteen oxides of pentavalent V, the gap in r²SCAN was from 13% narrower than the measured one to 30% wider, and more often wider."], "caution": "The crystal's structure or ground state is in some doubt; see the notes after the results.", "structure": {"cell": {"a": 9.038, "b": 5.846, "c": 7.62}, "sites": [["V", "4c", 0.079, 0.25, 0.1822], ["V", "4c", 0.3211, 0.25, 0.8452], ["O", "4c", 0.192, 0.25, 0.7076], ["O", "4c", 0.2435, 0.25, 1.0592], ["O", "4c", 0.4378, 0.25, 0.4423], ["O", "8d", 0.0757, 0.4958, 0.316]], "relaxed_in": "r²SCAN+rVV10", "starting_structure": "a calculated one from the Materials Project"}, "values": {"mean_charges_e": {"V": 2.28, "O": -0.91}, "charges_of_unlike_sites_e": {"O1": -0.71, "O2": -1.03, "O3": -0.8, "O4": -1.01}, "mean_basin_volumes_Å3": {"V": 7.7, "O": 17.0}}, "ground_state": {"method": "r²SCAN+rVV10", "program": "our DFT code", "energy_above_hull_meV_per_atom": 55, "magnetic_order": "none"}, "notes_on_the_results": {"notes": ["The remaining notes are on the crystal's structure and ground state.", "The crystal's relaxation moved far from the starting structure.", "The crystal lies 55 meV per atom above another structure of this formula, one from our own calculations in space group P4/n.", "Another structure of this formula, a measured one (COD 2020756) in space group Pmmn, lies 42 meV per atom below the crystal."]}, "run_times": {"this_property": ["Our DFT code, r²SCAN+rVV10 single point with Bader charges (28 atoms, 96 k-points): 18 s on 16 vCPUs (AMD EPYC)."]}}